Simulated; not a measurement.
{"step": "NH2N* → NH2* + N*", "face": "Ir(111)", "about": "Part of a network of reactions for the thermal atomic layer deposition of Ir on itself. The slab was cut from the crystal at rev-vdW-DF2's lattice (a = 3.859 Å), and is 11.1 Å thick, with its lowest 67% of atoms held. In rev-vdW-DF2's tests of this slab with Cl, CO and an adatom, a finer k-mesh than the energies' moved an energy of adsorption by up to 0.02 eV (1.0%), a wider cell (where the site was the same) by 0.05 eV (2.3%), and more held layers by 0.06 eV (2.9%), where the percentages are of those energies' mean size.", "method": "Plane-wave PAW DFT in our DFT code. rev-vdW-DF2 made the structures and vibrations, from starts that learned potentials proposed, and r²SCAN+rVV10, optB88-vdW and RPBE are single points on those structures. optB88-vdW is close kin to rev-vdW-DF2, so their agreement shows little, and RPBE has no dispersion, so it binds large fragments too weakly. A star marks what is adsorbed. Each fragment is alone in its cell on a clean face, where a film that grows is crowded and rough. Energies are electronic, with no zero-point energy unless they say so. The slab is Ir96, with its lowest 64 atoms held, in a cell of 1.03 nm² by 27.5 Å, with a dipole correction. Its k-mesh is 2×2 shifted for structures and 3×3 shifted for energies, which are extrapolated from a Gaussian smearing of 0.2 eV. Each energy had a search for lower electronic states. rev-vdW-DF2's also tested for a magnet, and the other methods have spin only where it found one. Wavenumbers are with the slab held still, so by the reduced mass the stretch of a bond to one of its atoms is too low, by up to about half where that atom is much the lighter. Reactants and products are each at their lowest found, and apart, from runs that aren't among those timed here. Atoms count as bonded within 1.22 times the sum of their covalent radii plus 0.1 Å, and hollows of different stacking aren't told apart.", "search": "The learned potential PET-MAD began 18 scans and 40 guesses with the bonds half made, and refined the lowest, which it also tried at 24 other places. Another learned potential climbed from 32 copies of the lowest tops. DFT tried 1 of the lowest paths, and a lower one may exist. Moves between sites and conformers are taken to be faster than the step. One calculator jumped between all these structures, which is the likely cause of any warning on its trajectory's energy.", "known_errors": ["Against 15 barriers of small molecules on Ru, Rh, Ir and NiAl, derived from measurements (three are those of functionals that match molecular beams, one of them RPBE), the mean absolute error was 0.41 eV (46% of the mean size) in rev-vdW-DF2, 0.50 (55%) in r²SCAN+rVV10, 0.35 (39%) in optB88-vdW and 0.16 (18%) in RPBE. On average rev-vdW-DF2 put the 7 from the gas 0.56 eV (77%) too low, the 5 splittings on the surface 0.29 eV (31%) too low and the 3 recombinations 0.28 eV (22%) too high. In rev-vdW-DF2, 29 differences between them of over 0.2 eV (0.87 on average) were 58% off, and 86% had the right sign. So rev-vdW-DF2 missed our pass mark (0.2 eV and 25%, with differences under 50% off and 85% right in sign). RPBE met it. Trends between faces are barely tested. No measured case had a halogen, a precursor or a large ligand, or was on Mo or a silicide.", "A random 162 steps were searched again on PET-MAD alone, about three times as hard and from another seed. In rev-vdW-DF2 its top was over 0.1 eV lower (about 14% of a typical barrier) in 24, and that much higher in 11. Only 10 of the lower ones were converged saddles that lead to the products, and those were at most 0.5 eV lower.", "As a test of the program alone, VASP made r²SCAN+rVV10 single points on the same structures for 1099 steps of smaller fragments without spin. Its barriers differed from our DFT code's by a mean 0.004 eV (0.6% of their mean size), and by at most 0.03."], "outcome": "The top is a saddle that was converged on DFT's forces, with a negative curvature along its mode. DFT relaxations from its two sides gave the structures before and after it. Those could stop at 0.05 eV/Å, so either may be a shelf and no true minimum.", "top_above_the_reactants_eV": {"rev-vdW-DF2": 0.6, "r²SCAN+rVV10": 0.62, "optB88-vdW": 0.57, "RPBE": 0.66, "range": "0.09 eV, 15% of their mean size (0.05 eV without RPBE)"}, "reaction_energy_eV": {"rev-vdW-DF2": -1.06, "r²SCAN+rVV10": -1.24, "optB88-vdW": -1.02, "RPBE": -0.88, "range": "0.36 eV, 34% of their mean size (0.22 eV without RPBE)", "signs": "agree"}, "rates": {"about": "By transition-state theory, at kT/h over the highest in free energy of the top and the two sides, with no tunnelling, diffusion or count of equivalent paths. Where two fragments meet, a constant is per site, and is to be multiplied by both coverages. The adsorbate's atoms vibrate harmonically on a rigid slab, with imaginary modes and those under 50 cm⁻¹ raised to that, which understates the entropy of what is loosely bound.", "°C": [200, 300, 400], "forward": {"rev-vdW-DF2_zero_point_change_to_the_top_eV": -0.07, "rev-vdW-DF2_prefactor_over_the_top_at_300_°C_per_s": "4.5e+12", "log10_rate_constant_per_s": {"rev-vdW-DF2": [7.0, 8.0, 8.7], "r²SCAN+rVV10": [6.8, 7.8, 8.6], "optB88-vdW": [7.3, 8.3, 9.0], "RPBE": [6.3, 7.5, 8.3], "range": [1.0, 0.8, 0.7], "range_without_RPBE": [0.5, 0.5, 0.4]}}, "backward": {"rev-vdW-DF2_zero_point_change_to_the_top_eV": -0.06, "rev-vdW-DF2_prefactor_over_the_top_at_300_°C_per_s": "1.9e+13", "log10_rate_constant_per_s": {"rev-vdW-DF2": [-3.8, -0.8, 1.4], "r²SCAN+rVV10": [-6.0, -2.5, -0.1], "optB88-vdW": [-3.1, -0.1, 1.9], "RPBE": [-2.6, 0.3, 2.3], "range": [3.4, 2.8, 2.4], "range_without_RPBE": [2.9, 2.4, 2.0]}}}, "in_rev-vdW-DF2": {"apart": {"NH2N*": "N to 3 Ir", "NH2*": "N to 2 Ir", "N*": "N to 3 Ir"}, "along_the_path": {"before": {"eV_against_the_top_on_the_structures_mesh": -0.51, "parting_N1–N2_Å": 1.45, "bonded": "N to 2 Ir; N to 1 Ir"}, "top": {"eV_against_the_top_on_the_structures_mesh": 0.0, "parting_N1–N2_Å": 2.06, "bonded": "N to 2 Ir; N to 1 Ir"}, "after": {"eV_against_the_top_on_the_structures_mesh": -1.0, "parting_N1–N2_Å": 3.42, "bonded": "N to 3 Ir; N to 1 Ir"}}, "at_the_top": {"bonds_to_the_slab_Å": {"N1–Ir(s)": [1.94, 1.94], "N2–Ir(s)": [2.0]}, "own_bonds_Å": {"N2–H3": 1.02, "N2–H4": 1.02}, "bader_charge_e": -0.62, "bader_charges_e": {"N1": -0.56, "N2": -0.84, "H3": 0.39, "H4": 0.39}, "work_function_eV": {"clean": 5.75, "with_it": 5.2}, "d_band_centre_of_the_bonded_atoms_when_clean_eV": -2.13, "largest_move_of_a_slab_atom_Å": 0.13, "wavenumbers_cm-1": "352i 186 194 384 505 520 529 611 763 1465 3364 3493", "structure_Å": "N1 0.00 0.00 1.47; N2 1.71 -0.99 2.04; H3 2.20 -0.28 2.59; H4 1.35 -1.76 2.60; Ir(s) -0.68 -1.20 0.11; Ir(s) 0.70 1.19 0.11; Ir(s) 2.16 -1.25 0.11"}}, "run_times": ["a search for a fragment's poses with the learned potential PET-MAD (100 atoms): 220 s on 16 vCPUs (AMD EPYC).", "a search for a step's saddles with the learned potential PET-MAD (100 atoms): 1,108 s on 16 vCPUs (AMD EPYC).", "rev-vdW-DF2 search for a saddle and its ends in our DFT code, with the learned potential PET-MAD choosing the steps (100 atoms): 1,027 s on 16 vCPUs (AMD EPYC).", "rev-vdW-DF2 relaxation of a slab in our DFT code (96 atoms): 58 s on 16 vCPUs (AMD EPYC).", "rev-vdW-DF2 single point on a slab in our DFT code, with a search for lower electronic states, 3 runs (96 to 100 atoms): 30 to 627 s each on 16 vCPUs (AMD EPYC).", "r²SCAN+rVV10 single point on a slab in our DFT code, with a search for lower electronic states, 2 runs (96 to 100 atoms): 206 to 350 s each on 16 vCPUs (AMD EPYC).", "optB88-vdW single point on a slab in our DFT code, with a search for lower electronic states, 2 runs (96 to 100 atoms): 52 to 121 s each on 16 vCPUs (AMD EPYC).", "RPBE single point on a slab in our DFT code, with a search for lower electronic states, 2 runs (96 to 100 atoms): 39 to 113 s each on 16 vCPUs (AMD EPYC).", "searches for saddles and their ends with a learned potential, and not DFT (100 atoms): 6 s on one shared H100.", "rev-vdW-DF2 force constants of an adsorbate by finite differences in our DFT code (100 atoms): 913 s on 16 vCPUs (AMD EPYC)."]}